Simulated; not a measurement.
{"formula": "Tl4SiS4", "space_group": "Cc", "property": "large polarons", "method": {"name": "r²SCAN+rVV10, by Fröhlich's model and Feynman's solution of it, from the band masses, the Born charges and the vibrations at Γ, with the response to a field in r²SCAN", "program": "dft", "known_error": "In our tests on six simple semiconductors and halides, the electrons' coupling lay within 20% of the value that follows from measurements in five (listed by Devreese, arXiv:cond-mat/0004497) and was half of it in CuCl (whose measured phonon we took from memory), and holes, edges of d or f bands and compounds of Pb, Bi or Po weren't tested."}, "notes": ["Spin–orbit coupling is left out. Where an edge is made of the levels of Tl, other than s levels, it can change that carrier's mass severalfold, and the other values change with the mass.", "Masses are in electron masses, at the polar phonons' energy from each band edge, and α is the Fröhlich coupling. The model leaves out short-range forces, which can trap a carrier whatever its α.", "Here k is in the reciprocal vectors of the cell that is given.", "The remaining notes are on the crystal's structure and ground state.", "The gap in r²SCAN+rVV10 is typically 20 to 30% too narrow, by our tests.", "With spin–orbit coupling a gap in r²SCAN+rVV10 is usually too narrow, so it needn't be nearer the real one than the gap without."], "caution": "Some of these results are doubtful; see the notes after them.", "structure": {"cell": {"a": 12.526, "b": 11.184, "c": 7.513, "beta": 112.79}, "sites": [["Tl", "4a", 0, -0.0022, 0], ["Tl", "4a", 0.0902, 0.2909, 0.4738], ["Tl", "4a", 0.1625, 0.374, 0.9953], ["Tl", "4a", 0.2967, 0.1133, 0.9042], ["Si", "4a", 0.3731, 0.2102, 0.4487], ["S", "4a", 0.2066, 0.1475, 0.2644], ["S", "4a", 0.3523, 0.3484, 0.6271], ["S", "4a", 0.456, 0.2779, 0.2709], ["S", "4a", 0.4693, 0.0641, 0.6211]], "relaxed_in": "r²SCAN+rVV10", "starting_structure": "a calculated one from the Materials Project"}, "values": {"electron_frohlich_coupling": null, "electron_polaron_binding_meV": null, "electron_polaron_mass_m_e": null, "hole_frohlich_coupling": null, "hole_polaron_binding_meV": null, "hole_polaron_mass_m_e": null, "mean_longitudinal_polar_phonon_meV": null}, "ground_state": {"method": "r²SCAN+rVV10", "program": "dft", "energy_above_hull_meV_per_atom": 0, "magnetic_order": "none"}, "notes_on_the_results": {"notes": ["A polar vibration is so soft that the coupling depends on small errors in the forces. The lowest polar one lies at 20 cm⁻¹, and its kinetic energy is 88% Tl and 11% S. Adding (2.5 meV)² to the square of each vibration's energy changes the coupling by more than our limit of 8%.", "ε∞ is 7.24 and ε₀ is 26.6, and 1/ε∞ − 1/ε₀, as a mean over directions, is 0.0999. The longitudinal polar modes that screen most lie between 5 and 62 meV. One mean stands for them only roughly. Of all this, only ε∞ counts as a value.", "Electrons, at a point near k = (0.26, 0, −0.12): the conductivity mass is 0.63, and α uses ⟨√m⟩² = 0.66. Summed over the polar modes, α is 2.43, and with a mean phonon of 17 meV the length √(ħ/2mω) is 18.3 Å. The polaron is bound by 43.7 meV, and its mass is 1.1. At 0.28 Å⁻¹ from this edge the band is still within 0.02 eV of it, where even the heaviest fitted mass would put it 0.26 eV away. So the band is flatter along that way than the model takes it to be, or has another valley there, and these carriers' values are rough. None of these numbers for the electrons counts as a value, since they rest on that soft vibration.", "Holes, at the zone-boundary point k = (1, 0, 0): the conductivity mass is 1.0, and α uses ⟨√m⟩² = 1.2. Summed over the polar modes, α is 3.31, and with a mean phonon of 17 meV the length √(ħ/2mω) is 13.5 Å. The polaron is bound by 60.2 meV, and its mass is 2.6. With the band's anisotropy, the coupling is taken to add to the polaron's mass as α = 3.95 would in a round band. By direction and band, the masses run from about 0.49 to 2.5 or more, so one mass stands for them only roughly. None of these numbers for the holes counts as a value, since they rest on that soft vibration."]}, "run_times": {"this_property": ["r²SCAN+rVV10 finite-difference Γ-point phonons with their ground state (18 atoms, 36 k-points): 3.8 min on 16 vCPUs (AMD EPYC).", "r²SCAN DFPT permittivity and Born charges with their ground state (18 atoms, 36 k-points, further k-points of its own for the field's response): 52 s on 16 vCPUs (AMD EPYC).", "r²SCAN+rVV10 single point with band energies, 2 runs (18 atoms, 24 k-points): 22 s (bands at 105 k-points) and 45 s (bands at 197 k-points) on 16 vCPUs (AMD EPYC).", "r²SCAN+rVV10 single point with band energies (18 atoms, 24 k-points, bands at 1 k-point): 15 s on 4 vCPUs (Intel Xeon).", "Together these used 93 vCPU-minutes."]}}